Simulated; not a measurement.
{"property": "core-level binding energies and their shifts (XPS)", "surface": "Ru(0001), with a quarter layer of O in hcp hollows (2×2)", "species": "SiH3(NMe2) ((dimethylamino)silane), adsorbed whole. Its N is bonded to 1 Ru of the surface.", "structure_from": "r²SCAN+rVV10 in our DFT code relaxed it, after a search with a learned potential. It's the lowest structure found in which the adsorbate stays whole, but the search also met a lower product of a reaction. In that functional it lies at -1.30 eV from the clean slab and the free adsorbate.", "series": ["Core levels after adsorption of the dimethylaminosilanes on Ru(0001), with a quarter layer of O in hcp hollows (2×2), changing the number of amino groups", "Core levels after adsorption of the monoaminosilanes on Ru(0001), with a quarter layer of O in hcp hollows (2×2), changing the amino group", "Core levels after adsorption of SiH3(NMe2) on metals with adsorbed O, changing the metal, with its usual cover of O", "Core levels after adsorption of SiH3(NMe2) on the metals, nitrides and oxides that meet in selective deposition, changing the surface", "Core levels after adsorption of SiH3(NMe2) on Ru(0001), changing how the surface is ended"], "slab": "The slab was cut from the bulk crystal, with 4 atomic layers. The lowest 2 are held at the bulk's places. Here its cell has 64 Ru, 4 O, Si, 9 H, 2 C and N in all, on 1.01 nm², which makes 0.99 of the added species per nm².", "definition": "A binding energy is the energy that takes one electron out of that atom's core shell, with the other electrons relaxed and the nuclei held, as in the main line of an X-ray photoelectron spectrum (XPS). It counts from the Fermi level. For a shift from a gas, the clean face's work function is added. A shift is this line less the other, so that a positive one is a higher binding energy. Its initial-state part is the change in the depth of the shell's Kohn–Sham level without a hole, and its final-state part is the rest, which is negative where the hole is better screened. Satellites, multiplets and vibrations are left out.", "method": "Plane-wave PAW DFT in VASP 6.6.1, in r²SCAN, RPBE and PBEsol, all on that one structure, with a cutoff of 450 eV, real-space projectors, Gaussian smearing of 0.15 eV, a shifted 3×3 mesh, and the Coulomb kernel cut off across the vacuum. The PAW files are Ru, O, Si_GW, H, C and N_GW. Each energy is the difference of two self-consistent total energies, with and without the hole (ΔSCF). The hole is spherical and has no spin, and the rest of the core is frozen. The runs have no spin. The electron goes to the Fermi level. Our own classical correction, for a charge and its mirror image with the calculated dipole, takes out the repulsion of the hole's periodic images. Charges are Bader's, from critic2, and count the hole's own. They're only a rough guide to a shift, since a hole makes its atom's basin swell, and the border between two atoms of one element moves easily. So a species' gain of Bader electrons overstates what the hole draws from the slab, most of all where its atom is bonded to the surface. A bond here is a distance within about 0.4 Å of the sum of two covalent radii.", "scale": "The calculation gives only differences, so each functional is made to match one measured line of each element, which no shift depends on: Si 2p3/2 at 107.1 eV in SiH4 gas (our estimate from the 107.3 eV that Ozaki et al., 2016 give for Si 2p, which we take for the doublet's centre); N 1s at 405.52 eV in NH3 gas (as given by Jana and Herbert, 2023); C 1s at 290.84 eV in CH4 gas (as given by Wang and Chong, 2025); Ru 3d5/2 at 280 eV from the Fermi level in ruthenium (as given by the X-Ray Data Booklet).", "known_errors": "Our lab check was on faces of metals, clean and with atoms or small molecules. r²SCAN missed 19 measured shifts of the substrate's own top atoms by 0.07 eV on average, or 20% of their mean size (RPBE by 0.06 eV and PBEsol by 0.06 eV), and by 0.1 at most, and had the right sign in 15 of the 15 of 0.2 eV or more. It missed 34 binding energies by 0.20 eV on average, or 0.05% (RPBE by 0.26 eV and PBEsol by 0.27 eV), and by 0.7 at most. In a change of those from one species or surface to another it missed by 0.29 eV, or 23% of the changes' mean size. That met our own marks. It had no case like this one, with such a species on this sort of substrate, so these values' errors may be larger. On the molecules by which we chose the PAW files, r²SCAN's shifts differed on average from those of all-electron PySCF, whose whole core relaxes, by 0.18 eV for Si (7%; 6 molecules; 0.11 eV in the final-state part alone), 0.04 eV for N (1%; 8 molecules; 0.02 eV in the final-state part alone), 0.05 eV for C (1%; 10 molecules; 0.03 eV in the final-state part alone) and 0.34 eV for Ru (5%; 3 molecules; 0.07 eV in the final-state part alone). In tests on Al, Cu or Ru, a line moved by 0.02 eV on average and 0.07 at most with the holes twice as far apart, at the same coverage (6 holes, in PBEsol); by 0.01 eV on average and 0.02 at most with a finer k-mesh (6 holes, in PBEsol); by 0.04 eV on average and 0.14 at most with a cutoff of 600 eV and exact projectors (6 holes, in r²SCAN). At the top of a tall species the holes' distance moved one by 0.11 eV. No thicker slab of a metal was tested. No shift of a surface species from a free molecule was checked against measurements, and such a one also has the error of the face's vacuum level. The lines are for this coverage, and include the field of the species in the other cells. In three PBEsol tests outside metals, a quarter of the coverage moved a line by 0.14 to 0.37 eV, or 14 to 27% of the species' change to the vacuum level. A line also depends on its structure: bonds 0.02 Å shorter moved one molecule's Hf 4f by 0.22 eV.", "substrate": {"about": "Its own lines are of a hole in a supercell of 96 atoms of the bulk crystal, at the slab's calculated lattice. The scales' crystals have lattices of their own, so even a pure metal's line can differ a little from the one that sets its scale.", "binding_energy_eV": {"Ru 3d5/2": {"r²SCAN": 279.99, "RPBE": 280.0, "PBEsol": 279.99}}, "clean_face's_work_function_eV": {"r²SCAN": 5.21, "RPBE": 5.02, "PBEsol": 5.3}, "work_function_with_the_species_in_r²SCAN_eV": 4.29}, "lines": [{"line": "Si 2p3/2", "atom": "Si1", "which_is": "Si in SiH3(NMe2), bonded to 3 H and N", "atoms_like_it_with_itself": 1, "bond_lengths_ang": {"H": [1.47, 1.47, 1.49], "N": [1.8]}, "height_over_the_clean_face's_outermost_heavy_atom_ang": 2.0, "binding_energy_eV": {"r²SCAN": 100.79, "RPBE": 100.81, "PBEsol": 100.68}, "shifts": [{"from": "free SiH3(NMe2)'s Si bonded to 3 H and N", "eV": {"r²SCAN": -0.7, "RPBE": -0.83, "PBEsol": -0.7}, "initial-state_part_in_r²SCAN_eV": 1.48, "final-state_part_in_r²SCAN_eV": -2.18}], "in_r²SCAN": {"bader_charge_without_and_with_the_hole_e": [2.69, 1.84], "species'_gain_of_bader_electrons_with_the_hole": 0.44, "correction_for_the_hole's_images_already_included_eV": -0.08}}, {"line": "N 1s", "atom": "N2", "which_is": "N in SiH3(NMe2), bonded to 2 C and Si, and to Ru of the surface", "atoms_like_it_with_itself": 1, "bond_lengths_ang": {"C": [1.49, 1.49], "Si": [1.8], "surface Ru": [2.4]}, "height_over_the_clean_face's_outermost_heavy_atom_ang": 1.3, "binding_energy_eV": {"r²SCAN": 399.07, "RPBE": 399.12, "PBEsol": 399.2}, "shifts": [{"from": "free SiH3(NMe2)'s N bonded to 2 C and Si", "eV": {"r²SCAN": -0.06, "RPBE": -0.17, "PBEsol": -0.01}, "initial-state_part_in_r²SCAN_eV": 2.54, "final-state_part_in_r²SCAN_eV": -2.6}], "in_r²SCAN": {"bader_charge_without_and_with_the_hole_e": [-1.42, -1.29], "species'_gain_of_bader_electrons_with_the_hole": 0.39, "correction_for_the_hole's_images_already_included_eV": -0.07}}, {"line": "C 1s", "atom": "C3", "which_is": "C in SiH3(NMe2), bonded to 3 H and N", "atoms_like_it_with_itself": 2, "bond_lengths_ang": {"H": [1.09, 1.09, 1.1], "N": [1.49]}, "height_over_the_clean_face's_outermost_heavy_atom_ang": 1.9, "binding_energy_eV": {"r²SCAN": 285.35, "RPBE": 285.36, "PBEsol": 285.26}, "shifts": [{"from": "free SiH3(NMe2)'s C bonded to 3 H and N", "eV": {"r²SCAN": -0.99, "RPBE": -1.1, "PBEsol": -0.98}, "initial-state_part_in_r²SCAN_eV": 1.23, "final-state_part_in_r²SCAN_eV": -2.22}], "in_r²SCAN": {"bader_charge_without_and_with_the_hole_e": [0.24, -0.83], "species'_gain_of_bader_electrons_with_the_hole": 0.34, "correction_for_the_hole's_images_already_included_eV": -0.09}}, {"line": "Ru 3d5/2", "atom": "Ru4", "which_is": "surface Ru bonded to 9 Ru, and to N of the species", "atoms_like_it_with_itself": 1, "bond_lengths_ang": {"Ru": "2.63 to 2.72", "species N": [2.4]}, "height_over_the_clean_face's_outermost_heavy_atom_ang": -1.1, "binding_energy_eV": {"r²SCAN": 279.62, "RPBE": 279.64, "PBEsol": 279.68}, "shifts": [{"from": "the substrate's own line", "eV": {"r²SCAN": -0.38, "RPBE": -0.35, "PBEsol": -0.31}, "initial-state_part_in_r²SCAN_eV": -0.33, "final-state_part_in_r²SCAN_eV": -0.05}], "in_r²SCAN": {"bader_charge_without_and_with_the_hole_e": [0.11, -0.18], "correction_for_the_hole's_images_already_included_eV": 0.0}}], "agreement_of_the_functionals": {"shifts_whose_sign_they_agree_on": 3, "shifts_whose_sign_they_disagree_on": 0, "other_shifts_within_0.1_eV_of_zero_in_one_or_more": 1, "their_mean_span": "0.12 eV, or 23% of the shifts' mean size"}, "clean_face's_top_atoms'_binding_energies_in_r²SCAN_eV": ["Ru bonded to O and 9 Ru, 1.1 Å deep: 280.10", "Ru bonded to 9 Ru, 1.2 Å deep: 279.49", "Ru bonded to 12 Ru, 3.2 Å deep: 280.20"], "structure": {"about": "In Å, with z along the outward normal. The atoms with lines are numbered, and the rest of the species and the slab's nearest atoms follow.", "cell_ang": [[10.788, 0.0, 0.0], [-5.394, 9.343, 0.0], [0.0, 0.0, 21.0]], "atoms": ["Si1 0.00 0.00 0.00", "N2 1.44 -0.83 -0.70", "C3 1.44 -2.21 -0.14", "Ru4 1.47 -0.85 -3.10", "H -1.25 -0.69 -0.37", "H -0.02 1.43 -0.37", "H 0.20 -0.12 1.47", "C 2.64 -0.15 -0.14", "H 3.54 -0.66 -0.47", "H 2.61 -0.18 0.96", "H 2.66 0.89 -0.46", "H 2.33 -2.74 -0.47", "H 1.45 -2.17 0.96", "H 0.55 -2.76 -0.47", "O -1.23 -2.45 -2.02", "O 1.51 2.29 -2.02", "O 4.18 -2.42 -2.01", "Ru 0.11 -0.06 -5.21", "Ru 1.48 -2.42 -5.22", "Ru 2.83 -0.07 -5.22", "Ru -1.24 -0.76 -3.14", "Ru 0.04 1.46 -3.14", "Ru 0.20 -3.25 -3.16", "Ru 2.76 -3.24 -3.16", "Ru 4.18 -0.77 -3.16", "Ru 2.92 1.45 -3.16"]}, "run_times": ["the ground state of a slab in VASP, in PBEsol and then RPBE and then r²SCAN (81 atoms): 1,069 s on 16 vCPUs (Intel Xeon).", "a core hole of a slab in VASP, in PBEsol and then RPBE and then r²SCAN, 4 runs (81 atoms): 1,027 to 1,334 s each on 16 vCPUs (AMD EPYC)."]}